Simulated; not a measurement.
{"formula": "AuIr(SO4)2", "space_group": "C2/m", "property": "relaxed structure and formation energy", "method": {"name": "r²SCAN", "program": "dft", "known_error": "On oxides and halides in our tests, it missed measured formation enthalpies by 0.07 eV per atom and volumes by 1% on average. Its competing phases and elements may have used any of our builds. Put on one zero, their energies agreed within 0.13 meV per atom in nine of ten, but about one magnetic run in fifty ended in another state."}, "notes": ["A learned potential took the relaxation's first steps, and DFT finished it. No distortion of lower symmetry was looked for, except any that an order of spins or orbitals brings, so the crystal may be unstable against one.", "The values with spin–orbit coupling rest on a further run, with no atom moved. All the others leave it out.", "The hull is built from a list of measured and predicted phases of these elements, in the same method. Most of those were relaxed by a learned potential and then loosely by DFT, which in a few left the potential's cell as it was.", "In our tests the cohesive energies of 22 transition metals missed by 0.4 eV per atom on average, and a compound carries its elements' errors in proportion.", "A label such as O1 counts that element's sites, in the structure's order.", "The formation energy is relative to fcc Au, fcc Ir, orthorhombic S₈ and O₂ molecules.", "Our list of phases has no other structure of this formula, so none was compared.", "In our tests on compounds of Rh, Ir, Pd, Pt or Au with oxygen or a halogen, the gap in r²SCAN was typically 30 to 50% narrower than HSE06's, which may itself be too wide."], "structure": {"cell": {"a": 8.089, "b": 5.212, "c": 8.106, "beta": 98.7}, "sites": [["Au", "2a", 0, 0, 0], ["Ir", "2c", 0, 0, 0.5], ["S", "4i", 0.3318, 0, 0.3065], ["O", "4i", 0.2337, 0, 0.14], ["O", "4i", 0.2393, 0, 0.45], ["O", "8j", 0.0581, 0.2684, 0.6836]], "relaxed_in": "r²SCAN", "before_relaxation": {"source": "a calculated one from the Alexandria database", "space_group": "C2/m", "cell": {"a": 8.266, "b": 5.25, "c": 8.204, "beta": 99.15}, "sites": [["Au", "2a", 0, 0, 0], ["Ir", "2c", 0, 0, 0.5], ["S", "4i", 0.3273, 0, 0.3065], ["O", "4i", 0.233, 0, 0.1387], ["O", "4i", 0.2349, 0, 0.4475], ["O", "8j", 0.064, 0.2679, 0.6831]]}}, "values": {"formation_energy_eV_per_atom": -0.938, "energy_above_hull_meV_per_atom": 68, "cohesive_energy_eV_per_atom": 4.2, "band_gap_eV": 1.8, "gap_is_direct": true, "least_direct_gap_eV": 1.8, "density_g_per_cm3": 5.71, "volume_Å3_per_atom": 14.08, "magnetic_order": "none", "formation_energy_with_spin_orbit_eV_per_atom": -0.939, "band_gap_with_spin_orbit_eV": 1.78, "least_direct_gap_with_spin_orbit_eV": 1.78, "dimensions_of_bonding": 3, "is_polar": false, "nearest_neighbours_Å": {"S–O": 1.46, "Ir–O": 2.04, "Au–O": 2.05}, "neighbours": {"Au": "2 O at 2.05 Å (180° apart) [4 more O at 3.02 Å]", "Ir": "6 O at 2.04 Å [IrO₆ octahedron, angles 86 to 94°]", "S": "4 O (1 at 1.46, 1 at 1.48 and 2 at 1.49 Å)", "O1": "1 S at 1.46 Å and 1 Au at 2.05 Å (S–O–Au 147°)", "O2": "1 S at 1.48 Å and 1 Ir at 2.04 Å (S–O–Ir 140°)", "O3": "1 S at 1.49 Å and 1 Ir at 2.04 Å (S–O–Ir 131°)"}, "lowest_mixture_of_other_formulas": [{"formula": "Ir2(SO4)3", "space_group": "R-3", "share_of_atoms": 0.708, "formation_energy_eV_per_atom": -1.094, "structure_is_by_analogy": true}, {"formula": "AuSO4", "space_group": "Pbca", "share_of_atoms": 0.25, "formation_energy_eV_per_atom": -0.924, "structure_is_from": "the Materials Project"}, {"formula": "Au", "share_of_atoms": 0.042}], "energy_above_that_mixture_meV_per_atom": 68}, "notes_on_the_results": {"notes": ["Through its 6 O, Ir shares corners with 6 S. Through its 4 O, S shares corners with 3 Ir. That count leaves out Au.", "No moments survive from a start with parallel spins.", "The band gap is direct, at the zone-boundary point k = (0.5, 0.5, 0). Here k is in the reciprocal axes of the conventional cell."]}, "run_times": {"relaxation_and_ground_state": ["The learned potential PET-MAD, first guess at the structure, which DFT may not use (12 atoms): 10 s on 4 vCPUs (AMD EPYC).", "r²SCAN single point, 3 runs (12 atoms): from 6 s (32 k-points) to 16 s (256 k-points) on 4 vCPUs (AMD EPYC), summing to 34 s.", "r²SCAN relaxation (12 atoms, 63 k-points, 7 steps): 15 s on 4 vCPUs (AMD EPYC).", "r²SCAN single point with band energies (12 atoms, 64 k-points, bands at 106 k-points): 8 s on 16 vCPUs (AMD EPYC).", "r²SCAN single point with band energies (12 atoms, 64 k-points, bands at 7 k-points): 9 s on 4 vCPUs (AMD EPYC).", "r²SCAN+SOC single point with band energies (12 atoms, 32 k-points, bands at 11 k-points): 8 s on 16 vCPUs (AMD EPYC).", "Together these used 8.8 vCPU-minutes."]}}